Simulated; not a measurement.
{"property": "formation energy and charge levels of a defect in a 2D semiconductor or insulator", "host": "monolayer GaTe (GaSe type)", "formula": "GaTe", "defect": "N on a site of Te", "symbol": "N_Te", "series": ["Atoms on a site of Te, in monolayer GaTe, with what is put in changing", "Monolayers with N on the site of an anion, with the host changing"], "method": "Plane-wave PAW DFT in our DFT code, on a free-standing monolayer that repeats only in its plane, with no symmetry and no vibrations. r²SCAN+rVV10 made 67 rough relaxations in a cell of 36 sites at one k-point, from different sites, remade bonds, random moves and net spins, and from the lowest neutral shapes among 120 relaxations in the learned potential PET-MAD and in another. r²SCAN+rVV10 relaxed the lowest few at each charge in the main cell of 144 sites at Γ, and HSE06, which has no dispersion here, relaxed the lowest few of those, and each charge's shape at the next. r²SCAN+rVV10 also tried HSE06's lowest. rev-vdW-DF2 relaxed only r²SCAN+rVV10's lowest, or failing that HSE06's. Each of these three functionals has its own lattice, which is held. Forces were brought under 0.025 eV/Å. The charges from −2 to +2 were tried. The screened hybrid is a single point on HSE06's structure. It is r²SCAN with a share of exact exchange that follows the sheet's calculated screening, from 11% at short range to 100% at long range. Spin–orbit coupling is only in the values that name it, which are single points with any moment along the normal. Each listed charge's lowest state in the main cell was tested by our DFT code's search for lower electronic states. A charged cell is corrected to a lone defect by our own form of the dielectric-slab correction (after Komsa and others, Phys. Rev. X 4, 031044), with r²SCAN+rVV10's static polarisabilities and the far atoms' potentials.", "lab_check_and_known_error": "This kind missed its lab check for levels, sites and ionisation energies, and passed it for the type of doping. The levels were measured by tunnelling in Mo and W dichalcogenides on substrates, while these sheets are free, and are themselves uncertain by 0.1 to 0.35 eV. With spin–orbit shifts added, HSE06's one-electron levels missed 21 measured depths by 0.30 eV on average (14% of the gap, against a mark of 10%), mostly by being shallower, and ordered 87% of clearly different pairs rightly. Its charge transition levels missed 12 by 0.29 eV (15%), the screened hybrid's by 0.27 (14%), and both ordered only 55% rightly. HSE06 had the measured type of doping in 24 of 26 cases, and the site, shape or spin in 10 of 14, some of them measured on thicker crystals, and two hosts' ionisation energies missed by 3% on average. Before doubtful measurements were set aside those were 25 of 29, 10 of 15 and, for three hosts, 6%. No formation energy was checked against a measurement. In r²SCAN+rVV10, and mostly in Mo and W dichalcogenides, a cell about twice as large moved formation energies and levels by 0.02 eV on average (under 1% of the mean energy or gap), though a shallow carrier's can move by 0.2. In that functional VASP repeated 49 formation energies to 0.02 eV on average (0.7% of their mean size), and 99 levels to under 0.01 eV (0.3% of the gap). In 59 cases from across this kind, a search with three times the starts found an HSE06 state that was over 0.1 eV lower (4% of a typical gap) at 10 of 195 charges, by up to 0.85 eV, though at none in a Mo or W dichalcogenide.", "definitions": "A defect counts as named while its guests stay near their sites and no other atom leaves its own by most of a bond. Other defects of the same atoms, such as swaps, weren't searched in full. Charge transition levels are thermodynamic, between the lowest shapes and spins found at each charge, and include the weakly screened energy of charging a sheet in vacuum. Of the band gaps, only the screened hybrid's and G₀W₀'s have that energy too, so a level just beyond another method's edge (a negative depth) can be inside a free sheet's gap. The screened hybrid's depths can be a few tenths of an eV too large, as its gap is mostly wider than G₀W₀'s and lacks spin–orbit coupling. A substrate or a dielectric would narrow the gap, and make donors and acceptors shallower. A carrier spreads over the cell if its mean weight on the outer half of the atoms is over 60% of that on all. A charge that is only such a carrier isn't counted, and a method that doesn't hold a charge has no value for its levels. A defect that is positive at mid-gap acts as a donor, and one that is negative as an acceptor, while a neutral one may still be a deep trap. There two charges are given where a level lies within 0.1 eV, and a neutral defect's spread carrier counts as given up. The screening length is 2π times the in-plane polarisability. One-electron levels are Kohn–Sham eigenvalues above that method's valence band, aligned by the far atoms with no charge correction. They're among the ten bands on either side of the last filled one, less those that spread over the cell. Without spin or spin–orbit coupling each holds two electrons. HSE06's solid reservoirs have r²SCAN+rVV10's cells, which are scaled to its own minimum unless they hold layers, chains or molecules. In a limit that is rich in one of the host's elements, the monolayer sets the other's, and no further compound is considered. A method in which the monolayer is unstable against its elements has no such limits. Heights count from the bent sheet, and nearest atoms are in Å from the defect's middle, with z along the normal. Moments are Hirshfeld's. A small v is a vacancy.", "notes": ["In r²SCAN+rVV10 the level to the charge +2 lies well inside the valence band, and isn't listed.", "At the charge -2, r²SCAN+rVV10 didn't hold a further electron at the defect.", "In the screened hybrid the charge +1 is stable over less than 0.15 eV, which is within the method's error."], "host_values": {"lattice_constants_Å": {"HSE06": [4.091], "r²SCAN+rVV10": [4.064], "rev-vdW-DF2": [4.107]}, "bonds_in_HSE06_Å": {"Ga–Ga": [2.45], "Ga–Te": [2.67]}, "band_gap_eV": {"HSE06": 2.17, "screened hybrid": 2.83, "r²SCAN+rVV10": 1.85, "rev-vdW-DF2": 1.45, "r²SCAN+rVV10 with spin–orbit coupling": 1.71, "G₀W₀ from r²SCAN, on HSE06's structure": 2.87}, "valence_band_from_the_vacuum_eV": {"HSE06": -5.73, "screened hybrid": -6.09, "r²SCAN+rVV10": -5.54, "rev-vdW-DF2": -5.5, "r²SCAN+rVV10 with spin–orbit coupling": -5.41}, "static_screening_length_in_r²SCAN+rVV10_Å": 44.5, "carriers_trapped_by_the_perfect_sheet": {"about": "In the same cells and methods, the sheet with no defect was searched for a pair of holes or of electrons that traps itself, from joined atoms and broken bonds, and in HSE06 for a single carrier, from a few distortions. A positive depth means that they are lower trapped than in the band, and a negative one that the state is metastable. No barrier to trapping was calculated, and none of this was checked against a measurement.", "states": [{"carriers": "a hole", "structure_in_HSE06": "No bond is made or broken. The largest moment is 0.07 μB, on Te.", "transition": "(+1/0)", "above_the_valence_band_eV": {"HSE06": -0.29, "screened hybrid": 0.07}}]}, "formation_energy_eV_per_formula_unit": {"HSE06": -0.93, "r²SCAN+rVV10": -0.72, "rev-vdW-DF2": -0.58}}, "formation_energy_when_neutral_eV": {"from N₂ gas and solid Te (P3_121)": {"HSE06": 2.41, "r²SCAN+rVV10": 1.87, "rev-vdW-DF2": 1.77}, "on the two limits": "They are lower bounds, since a guest's own compounds with the host's elements may form first, which can raise them by several eV.", "Ga-rich, with N from N₂ gas": {"HSE06": 1.48, "r²SCAN+rVV10": 1.15, "rev-vdW-DF2": 1.19}, "Te-rich, with N from N₂ gas": {"HSE06": 2.41, "r²SCAN+rVV10": 1.87, "rev-vdW-DF2": 1.77}}, "charge_with_the_Fermi_level_at_mid_gap": {"HSE06": "-1", "screened hybrid": "-1", "r²SCAN+rVV10": "-1", "rev-vdW-DF2": "0 or -1"}, "charges_stable_within_the_gap": {"HSE06": [0, -1], "screened hybrid": [1, 0, -1]}, "charge_transition_levels": [{"transition": "(+1/0)", "from_the_vacuum_eV": {"HSE06": -5.87, "screened hybrid": -5.89, "r²SCAN+rVV10": -5.71, "rev-vdW-DF2": -5.65, "r²SCAN+rVV10 with spin–orbit coupling": -5.65}, "above_the_valence_band_eV": {"HSE06": -0.14, "screened hybrid": 0.2, "r²SCAN+rVV10": -0.17, "rev-vdW-DF2": -0.16, "r²SCAN+rVV10 with spin–orbit coupling": -0.24}, "below_the_conduction_band_eV": {"HSE06": 2.31, "screened hybrid": 2.63, "r²SCAN+rVV10": 2.02, "rev-vdW-DF2": 1.61, "r²SCAN+rVV10 with spin–orbit coupling": 1.95}, "notes_on_the_results": {"caution": ["In HSE06 and the screened hybrid the perfect sheet's own level for trapped holes is deeper than this one or within 0.2 eV of it, so in this step the defect holds them little better, if at all."]}}, {"transition": "(0/-1)", "from_the_vacuum_eV": {"HSE06": -4.92, "screened hybrid": -4.92, "r²SCAN+rVV10": -4.8, "rev-vdW-DF2": -4.83, "r²SCAN+rVV10 with spin–orbit coupling": -4.77}, "above_the_valence_band_eV": {"HSE06": 0.81, "screened hybrid": 1.17, "r²SCAN+rVV10": 0.74, "rev-vdW-DF2": 0.67, "r²SCAN+rVV10 with spin–orbit coupling": 0.64}, "below_the_conduction_band_eV": {"HSE06": 1.36, "screened hybrid": 1.67, "r²SCAN+rVV10": 1.11, "rev-vdW-DF2": 0.79, "r²SCAN+rVV10 with spin–orbit coupling": 1.07}}], "agreement_of_the_methods": "HSE06, r²SCAN+rVV10 and rev-vdW-DF2 agree on the sign of the formation energy from the elements, and span 0.64 eV, or 27% of the largest. HSE06, screened hybrid, r²SCAN+rVV10 and rev-vdW-DF2 agree on its charge at mid-gap, though a level lies close to there. From the vacuum, the 4 functionals' (+1/0) levels span 0.24 eV, or 11% of HSE06's gap. From the vacuum, the 4 functionals' (0/-1) levels span 0.12 eV, or 6% of HSE06's gap.", "states": [{"charge": 1, "method": "HSE06", "net_spin_μB": 0, "structure": "One N lies 0.87 Å inwards from a site of Te, with 3 Ga at 1.91 Å. Around a taken site of Te, Ga–Ga has closed from 4.09 to 3.25 Å (×3).", "Bader_charges_e": ["N -1.46"], "one_electron_levels_in_the_gap_eV": {"HSE06": ["0.31: empty, 55% on Te, 33% on Ga, 12% on N"], "r²SCAN+rVV10 with spin–orbit coupling": ["0.09 (×2): empty"]}, "charge_correction_eV": 0.64, "nearest_atoms": ["N 0.00 0.00 1.51", "Ga -1.63 0.94 1.14", "Ga 0.00 -1.88 1.14", "Ga 1.63 0.94 1.14", "Ga 2.03 1.17 -1.36", "Ga -2.03 1.17 -1.36", "Ga 0.00 -2.34 -1.36", "Te 3.90 0.00 2.30", "Te -3.91 0.00 2.30", "Te -1.95 3.38 2.30", "Te 1.95 -3.38 2.29", "Te 1.95 3.38 2.30", "Te -1.95 -3.38 2.29", "Te 0.00 0.00 -2.63"]}, {"charge": 0, "method": "HSE06", "net_spin_μB": 1, "structure": "One N lies 0.84 Å inwards from a site of Te, with 3 Ga at 1.93 Å. Around a taken site of Te, Ga–Ga has closed from 4.09 to 3.26 Å (×2) and Ga–Ga has closed from 4.09 to 3.27 Å.", "largest_moments_μB": ["N 0.34", "Te 0.07"], "Bader_charges_e": ["N -1.42"], "one_electron_levels_in_the_gap_eV": {"HSE06": ["0.04: up, filled, 59% on Te, 34% on Ga, 6% on N", "0.01 (×2): down, filled, 62% on Te, 38% on Ga", "0.66: down, empty, 43% on Te, 30% on Ga, 27% on N"], "r²SCAN+rVV10 with spin–orbit coupling": ["0.05: filled", "0.33: empty"]}, "nearest_atoms": ["N 0.00 0.00 1.52", "Ga 0.00 -1.88 1.10", "Ga -1.63 0.94 1.10", "Ga 1.63 0.94 1.10", "Ga 0.00 -2.28 -1.37", "Ga -1.98 1.14 -1.37", "Ga 1.98 1.14 -1.37", "Te 1.95 -3.38 2.33", "Te 3.90 0.00 2.33", "Te 1.95 3.37 2.33", "Te -1.95 -3.38 2.33", "Te -1.95 3.37 2.33", "Te -3.90 0.00 2.33"]}, {"charge": -1, "method": "HSE06", "net_spin_μB": 0, "structure": "One N lies 0.75 Å inwards from a site of Te, with 3 Ga at 1.91 Å. Around a taken site of Te, Ga–Ga has closed from 4.09 to 3.18 Å (×3).", "Bader_charges_e": ["N -1.56"], "one_electron_levels_in_the_gap_eV": {"HSE06": ["0.06 (×2): filled, 62% on Te, 37% on Ga", "0.37: filled, 50% on Te, 31% on Ga, 19% on N"], "r²SCAN+rVV10 with spin–orbit coupling": ["0.01 (×4): filled", "0.35 (×2): filled"]}, "charge_correction_eV": 0.67, "nearest_atoms": ["N 0.00 0.00 1.63", "Ga 0.00 -1.83 1.11", "Ga -1.59 0.92 1.11", "Ga 1.59 0.92 1.11", "Ga 0.00 -2.27 -1.33", "Ga -1.96 1.13 -1.33", "Ga 1.96 1.13 -1.33", "Te 3.90 0.00 2.36", "Te -3.90 0.00 2.36", "Te 1.95 -3.38 2.36", "Te -1.95 3.38 2.36", "Te 1.95 3.38 2.36", "Te -1.95 -3.38 2.36"]}], "lowest_neutral_shapes_of_the_search": [{"method": "r²SCAN+rVV10, roughly, in the small cell", "above_the_lowest_eV": 0.0, "net_spin_μB": 1, "structure": "One N lies 0.78 Å inwards from a site of Te, with 3 Ga at 1.93 Å. Around a taken site of Te, Ga–Ga has closed from 4.06 to 3.26 Å (×2) and Ga–Ga has closed from 4.06 to 3.27 Å."}, {"method": "r²SCAN+rVV10, roughly, in the small cell", "above_the_lowest_eV": 1.59, "net_spin_μB": 1, "structure": "One Ga lies 0.53 Å inwards and 1.11 Å sideways from a site of Ga, with 1 N at 1.90 Å, 1 Ga at 2.41 Å and 1 Te at 2.73 Å. From it, that site's other neighbours are 1 Te at 3.60 Å. One N lies 0.37 Å from the sheet's middle plane, in a hollow, with 3 Ga at 1.81 and 1.90 (×2) Å. A site of Te is empty, and around it Ga–Ga is 4.37 Å, against 4.06 Å in the perfect sheet. Those two sites are 2.67 Å apart. Of the host's atoms, these have drawn apart: Ga–Ga from 2.43 to 3.11 Å."}, {"method": "r²SCAN+rVV10, roughly, in the small cell", "above_the_lowest_eV": 1.63, "net_spin_μB": 1, "structure": "One N lies 1.82 Å inwards and 1.03 Å sideways from a site of Te, with 3 Ga at 1.84, 1.93 and 1.98 Å. From it, that site's other neighbours are 1 Ga at 2.96 Å. Around a taken site of Te, Ga–Ga has closed from 4.06 to 3.45 Å and Ga–Ga has closed from 4.06 to 3.57 Å. Of the host's atoms, these have drawn apart: Ga–Ga from 2.43 to 2.94 Å."}], "run_times": ["r²SCAN+rVV10 single point in our DFT code (36 atoms): 15 s on 4 vCPUs (AMD EPYC).", "r²SCAN+rVV10 rough relaxations of the search, up to eight in turn, in our DFT code, 14 runs (36 atoms): 39 to 2,881 s each on 4 vCPUs (AMD EPYC, Intel Xeon).", "relaxations with a learned potential, and not DFT (36 atoms): 7 s on one shared H100.", "relaxations with the learned potential PET-MAD, and not DFT (36 atoms): 57 s on 16 vCPUs (Intel Xeon).", "r²SCAN+rVV10 single point in our DFT code, 4 runs (144 atoms): 92 to 108 s each on 16 vCPUs (AMD EPYC).", "r²SCAN+rVV10 relaxation in our DFT code, in which at least one calculation stopped for want of memory, 4 runs (144 atoms): 108 to 470 s each on 16 vCPUs (AMD EPYC, Intel Xeon).", "r²SCAN+rVV10 relaxation in our DFT code, 3 runs (144 atoms): 195 to 412 s each on 60 vCPUs (AMD EPYC, Intel Xeon).", "r²SCAN+rVV10 relaxation in our DFT code (144 atoms): 23 s on one H200.", "r²SCAN+rVV10 relaxation in our DFT code, 2 runs (144 atoms): 125 to 148 s each on 16 vCPUs (AMD EPYC).", "HSE06 single point in our DFT code (144 atoms): 22 s on one H200.", "HSE06 relaxation in our DFT code, 2 runs (144 atoms): 22 to 30 s each on one H200.", "HSE06 relaxation in our DFT code (144 atoms): 18 s on one H100.", "HSE06 search for a lower electronic state in our DFT code, 2 runs (144 atoms): 84 to 87 s each on one H200.", "r²SCAN+rVV10 search for a lower electronic state in our DFT code, in which at least one calculation stopped for want of memory, 3 runs (144 atoms): 83 to 238 s each on 16 vCPUs (AMD EPYC).", "r²SCAN+rVV10 search for a lower electronic state in our DFT code, 3 runs (144 atoms): 21 to 26 s each on one H200.", "screened hybrid single point in our DFT code (144 atoms): 80 s on one H200.", "screened hybrid single point with a search for a lower electronic state in our DFT code, 3 runs (144 atoms): 107 to 237 s each on one H200.", "rev-vdW-DF2 single point in our DFT code (144 atoms): 76 s on 16 vCPUs (AMD EPYC).", "rev-vdW-DF2 relaxation with a search for a lower electronic state in our DFT code, 3 runs (144 atoms): 159 to 546 s each on 16 vCPUs (AMD EPYC).", "r²SCAN+rVV10 spin–orbit single point in our DFT code (144 atoms): 25 s on one H200.", "r²SCAN+rVV10 spin–orbit single point with a search for a lower electronic state in our DFT code, 3 runs (144 atoms): 23 to 67 s each on one H200.", "HSE06 search for a lower electronic state in our DFT code (144 atoms): 75 s on one H100.", "r²SCAN+rVV10 single point in our DFT code, in which at least one calculation stopped for want of memory (144 atoms): 107 s on 16 vCPUs (AMD EPYC).", "r²SCAN+rVV10 single point in our DFT code (144 atoms): 15 s on one H200."]}